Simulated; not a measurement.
{"formula": "HfZrTiIr", "space_group": "Imm2", "property": "orbital make-up of the electronic states", "method": {"name": "r²SCAN, with Löwdin's projections of the states", "program": "our DFT code", "known_error": "In our tests on 61 crystals, our DFT code and VASP agreed within 0.05 eV on a centre and 1 point on a share nine times in ten, but another choice of orbitals often changes a share by 10 to 60% of itself, and typically moves a centre by 0.1 eV, or by 0.3 for an early metal's d and 0.7 for a metal's p."}, "notes": ["Our DFT code projects the states on free atoms' orbitals, made orthogonal by Löwdin's method, and our own script averages over energy, so counts and shares are approximate.", "A shell's centre is the mean energy of the middle 80% of its filled states, over all its element's atoms, and its marks are the means around their 10% and 90% points. Its count includes its share of the bonds, so a formally empty shell has one too.", "Energies are from the Fermi level, and states are counted down to −12 eV, or −17 for Hf 5d, Zr 4d and Ti 3d. A shell may have gaps between its marks, so its centre is a mean and needn't be a level. Weight in a distant band can pull a mark far out, and the centre too.", "Densities of states are of both spins, and are converged to about 5%, except beside narrow peaks and in dips. Those at the Fermi level are averaged over about 0.1 eV, so beside a steep edge they take in its tail.", "The rest of the states lies in shells that aren't named, such as most elements' outer s, or in no orbital, as between the atoms. Most metals' empty p shells aren't projected on, so their neighbours' counts and shares take in part of that weight.", "These states are calculated without spin–orbit coupling, which would split Hf 5d and Ir 5d.", "The remaining notes are on the crystal's structure and ground state.", "r²SCAN can give a metal moments that are too large, or that the real one lacks, and can choose the wrong order."], "structure": {"cell": {"a": 3.344, "b": 4.545, "c": 9.696}, "sites": [["Hf", "2a", 0, 0, 0], ["Zr", "2b", 0, 0.5, 0.2331], ["Ti", "2b", 0, 0.5, 0.7706], ["Ir", "2a", 0, 0, 0.4944]], "relaxed_in": "r²SCAN", "starting_structure": "a calculated one from the Alexandria database"}, "values": {"filled_shells": {"Hf 5d": {"electrons_per_atom": 3.0, "centre_eV": -2.41, "lower_mark_eV": -4.6, "upper_mark_eV": -0.5}, "Zr 4d": {"electrons_per_atom": 3.2, "centre_eV": -1.9, "lower_mark_eV": -4.2, "upper_mark_eV": -0.4}, "Ti 3d": {"electrons_per_atom": 2.9, "centre_eV": -1.46, "lower_mark_eV": -3.8, "upper_mark_eV": -0.3}, "Ir 5d": {"electrons_per_atom": 7.9, "centre_eV": -3.4, "lower_mark_eV": -4.4, "upper_mark_eV": -1.9}}, "states_at_the_fermi_level_per_eV_per_atom": 0.75, "mean_states_per_eV_per_atom_in_ranges_from_the_fermi_level": {"−1.5 to 0 eV": 0.89, "−0.3 to 0 eV": 0.8, "0 to 0.3 eV": 0.74, "0 to 1.5 eV": 1.0}, "shares_at_the_fermi_level_percent": {"Ti 3d": 30, "Zr 4d": 25, "Hf 5d": 17, "Ir 5d": 11, "the rest": 16}, "states_at_the_fermi_level_per_eV_per_atom_of_its_element": {"Hf 5d": 0.52, "Zr 4d": 0.74, "Ti 3d": 0.9, "Ir 5d": 0.34}}, "ground_state": {"method": "r²SCAN", "program": "our DFT code", "energy_above_hull_meV_per_atom": 96, "magnetic_order": "antiferromagnetic"}, "notes_on_the_results": {"notes": ["Within 1.5 eV of the Fermi level the density of states, per eV and atom and averaged over about 0.1 eV, is highest (1.56) at +1.30 eV. Within 1.5 eV of the Fermi level it is lowest (0.63) at +0.40 eV."]}, "run_times": {"this_property": ["Our DFT code, r²SCAN single point with density of states (8 atoms, 352 k-points, 2,100-point k-mesh for the density of states, spin-polarised): 2.2 min on 16 vCPUs (AMD EPYC)."]}}